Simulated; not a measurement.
{"formula": "CuCoTe4", "space_group": "C2/m", "property": "electric field gradients and quadrupole couplings", "method": {"name": "r²SCAN", "program": "dft", "known_error": "In our tests on 74 crystals, 83 quadrupole couplings of various elements lay typically 10% from the measured ones, and within 25% four times in five, though small ones can be far off."}, "notes": ["The gradients are for atoms at rest. Vzz is the tensor's principal value of largest size. A coupling is the size of eQVzz/h, for the isotope's tabulated quadrupole moment Q (Stone, IAEA, INDC(NDS)-0833, 2021). A site's number counts its element's sites in the structure's order.", "Spin–orbit coupling is left out, which can move the gradients at and beside Te. In our tests it moved some heavy elements' by next to nothing, and Bi's in Bi₂Se₃ by over half."], "caution": "Some of these results are doubtful; see the notes after them.", "structure": {"cell": {"a": 12.485, "b": 3.881, "c": 6.945, "beta": 122.49}, "sites": [["Cu", "2a", 0, 0, 0], ["Co", "2d", 0, 0.5, 0.5], ["Te", "4i", 0.1142, 0, 0.4357], ["Te", "4i", 0.3615, 0, 0.0692]], "relaxed_in": "r²SCAN", "starting_structure": "a calculated one from the Alexandria database"}, "values": {"sites": {"Cu": {"Vzz_1e21_V_per_m2": -3.23, "asymmetry": 0.13, "Vzz_axis": "towards a neighbouring Te", "isotope": "63Cu", "quadrupole_coupling_size_MHz": 17.2, "highest_NQR_line_MHz": 8.6}, "Co": {"Vzz_1e21_V_per_m2": 0.96, "asymmetry": 0.31, "isotope": "59Co", "quadrupole_coupling_size_MHz": 9.73, "highest_NQR_line_MHz": 2.07}, "Te1": {"Vzz_1e21_V_per_m2": 8.18, "asymmetry": 0.75}, "Te2": {"Vzz_1e21_V_per_m2": -32.8, "asymmetry": 0.6}}}, "ground_state": {"method": "r²SCAN", "program": "dft", "energy_above_hull_meV_per_atom": 41, "magnetic_order": "none"}, "notes_on_the_results": {"notes": ["By Löwdin's projections, Cu's d orbitals hold 9.70 electrons, and dxy + dx²−y² − (dxz + dyz)/2 − dz² is +0.08, with z along the axis of Vzz. These counts move charge from anions to cations, so they compare only between sites with like neighbours, and to about 0.03 electron. A positive imbalance makes Vzz more positive, but uneven p orbitals, which aren't counted, often outweigh it.", "At Co, Te1 and Te2, a coarser mesh of k-points may change the gradient by up to a quarter, or by 0.04 × 10²¹ V/m² where it is small."]}, "run_times": {"this_property": ["r²SCAN single point with electric field gradients, 2 runs (6 atoms): 20 s (1,296 k-points) and 37 s (3,072 k-points) on 16 vCPUs (Intel Xeon).", "r²SCAN single point (6 atoms, 675 k-points): 25 s on 4 vCPUs (AMD EPYC).", "Together these used 17 vCPU-minutes."]}}